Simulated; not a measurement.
{"formula": "NiIrGa", "space_group": "Cm", "property": "orbital make-up of the electronic states", "method": {"name": "r²SCAN, with Löwdin's projections of the states", "program": "our DFT code", "known_error": "In our tests on 61 crystals, our DFT code and VASP agreed within 0.05 eV on a centre and 1 point on a share nine times in ten, but another choice of orbitals often changes a share by 10 to 60% of itself, and typically moves a centre by 0.1 eV, or by 0.3 for an early metal's d and 0.7 for a metal's p."}, "notes": ["Our DFT code projects the states on free atoms' orbitals, made orthogonal by Löwdin's method, and our own script averages over energy, so counts and shares are approximate.", "A shell's centre is the mean energy of the middle 80% of its filled states, over all its element's atoms, and its marks are the means around their 10% and 90% points. Its count includes its share of the bonds, so a formally empty shell has one too.", "Energies are from the Fermi level, and states are counted down to −12 eV, or −17 for Ga 4s and Ga 4p. A shell may have gaps between its marks, so its centre is a mean and needn't be a level. Weight in a distant band can pull a mark far out, and the centre too.", "Densities of states are of both spins, and are converged to about 5%, except beside narrow peaks and in dips. Those at the Fermi level are averaged over about 0.1 eV, so beside a steep edge they take in its tail.", "The rest of the states lies in shells that aren't named, such as most elements' outer s, or in no orbital, as between the atoms. Most metals' empty p shells aren't projected on, so their neighbours' counts and shares take in part of that weight.", "These states are calculated without spin–orbit coupling, which would split Ir 5d.", "The remaining notes are on the crystal's structure and ground state.", "r²SCAN can give a metal moments that are too large, or that the real one lacks, and can choose the wrong order."], "structure": {"cell": {"a": 7.732, "b": 3.908, "c": 5.193, "beta": 100.05}, "sites": [["Ni", "2a", 0, 0, 0], ["Ni", "2a", 0.3255, 0, 0.1586], ["Ir", "2a", 0.3437, 0, 0.6726], ["Ir", "2a", 0.6521, 0, 0.3326], ["Ga", "2a", 0.6758, 0, 0.8562], ["Ga", "2a", 0.9895, 0, 0.4793]], "relaxed_in": "r²SCAN", "starting_structure": "a calculated one from the Alexandria database"}, "values": {"filled_shells": {"Ni 3d": {"electrons_per_atom": 8.8, "centre_eV": -1.98, "lower_mark_eV": -4.0, "upper_mark_eV": -0.7}, "Ir 5d": {"electrons_per_atom": 8.1, "centre_eV": -3.06, "lower_mark_eV": -5.7, "upper_mark_eV": -0.8}, "Ga 4s": {"electrons_per_atom": 1.1, "centre_eV": -7.85, "lower_mark_eV": -10.3, "upper_mark_eV": -3.2}, "Ga 4p": {"electrons_per_atom": 2.3, "centre_eV": -4.64, "lower_mark_eV": -8.4, "upper_mark_eV": -1.5}}, "states_at_the_fermi_level_per_eV_per_atom": 0.49, "mean_states_per_eV_per_atom_in_ranges_from_the_fermi_level": {"−1.5 to 0 eV": 1.34, "−0.3 to 0 eV": 0.55, "0 to 0.3 eV": 0.55, "0 to 1.5 eV": 0.39}, "shares_at_the_fermi_level_percent": {"Ni 3d": 47, "Ir 5d": 39, "Ga 4p": 7, "Ga 4s": 2, "the rest": 5}, "states_at_the_fermi_level_per_eV_per_atom_of_its_element": {"Ni 3d": 0.69, "Ir 5d": 0.57, "Ga 4s": 0.027, "Ga 4p": 0.11}}, "ground_state": {"method": "r²SCAN", "program": "our DFT code", "energy_above_hull_meV_per_atom": 23, "magnetic_order": "ferromagnetic"}, "notes_on_the_results": {"notes": ["Within 1.5 eV of the Fermi level the density of states, per eV and atom and averaged over about 0.1 eV, is highest (2.27) at −1.40 eV. It stays above half of that from −1.93 to −0.68 eV, which reaches beyond those 1.5 eV. Within 1.5 eV of the Fermi level it is lowest (0.26) at +1.10 eV.", "The remaining notes are on the crystal's structure and ground state.", "Another structure of this formula, one from Alexandria in space group C2/m, lies 6 meV per atom below the crystal."]}, "run_times": {"this_property": ["Our DFT code, r²SCAN single point with density of states (6 atoms, 700 k-points, 4,693-point k-mesh for the density of states, spin-polarised): 3.5 min on 16 vCPUs (Intel Xeon)."]}}